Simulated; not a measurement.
{"property": "capture of carriers at a defect's level", "host": "Hf₀.₅Zr₀.₅O₂ in hafnia's polar orthorhombic form, with Hf and Zr in alternate (001) planes", "formula": "HfZrO4", "space_group": "Pc", "defect": "C on a site of O next to Y on a site of Zr", "symbol": "C_O–Y_Zr", "level": "(+3/+2)", "lies_on": "site 4 of O's 4 kinds (2 Hf and 2 Zr at a mean 2.19 Å in the crystal)", "method": "Every value is calculated by DFT, and not measured, in our plane-wave PAW DFT code. Each is under its method's name: the screened hybrid HSE06; DD-r²SCAN, which is r²SCAN with a share of 1/ε∞ = 0.205 of unscreened exact exchange; the middle-range hybrid HISS; or plain r²SCAN, whose gap is too narrow. The cell has 144 sites, on r²SCAN's lattice, with one mean-value k-point and smooth cutoffs centred on 510 eV (HSE06 and HISS) and 540 eV (DD-r²SCAN and r²SCAN). Each charge's start came from a search of many sites, shapes and spins in r²SCAN and HSE06, on an earlier build. HSE06 relaxed those starts. To find two states that a downhill path joins, one charge's structure is then given the other charge and relaxed. Each method relaxed both states at those spins, and followed each along the line through the minima, with closed shells kept unpolarised. Lower electronic states were searched for at both minima's structures, and not at the other points. The points take a looser SCF tolerance than the default, which moved a test's energy by under 0.2 meV. Where the carrier leaves its orbital on the defect, the difference of the two curves is extended as a straight line. Levels have Kumagai and Oba's correction (Phys. Rev. B 89, 195205), and count from that method's own band edges. The ions beyond the cell are added, as a second vibration that a point charge displaces, to the relaxation energies, Huang–Rhys factors, light, barriers and cross-sections. Cross-sections follow Alkauskas, Yan and Van de Walle (Phys. Rev. B 90, 075202), on each method's anharmonic curves. All take HSE06's electron–phonon coupling with the bands within 26 meV of the edge, uncorrected for the cell's charge, and a point charge's Sommerfeld factor at HSE06's harmonic mean mass. That analysis is by our own code. There is no spin–orbit coupling, dispersion term, vibrational entropy or narrowing of the gap by vibrations.", "lab_check": {"result": "This kind missed most of the marks that were set before it was compared with measurements. Only its levels passed. The figures are HSE06's, mostly for Si, Ge and GaN, and no gate oxide or silicon nitride was checked.", "levels": "Passed in HSE06 and DD-r²SCAN, and missed in the other two. 55 of 57 were found, and missed by 0.13 eV on average (10% of the gap), and by up to 0.67. DD-r²SCAN's missed by 0.13, HISS's by 0.18 and r²SCAN's by 0.28. Differences within a host missed by 0.14 eV, which is 90% of their mean size, though those over 0.2 eV had the right sign in 93% of pairs. The only three in oxides (Ga₂O₃ and ZnO) were all about 0.4 eV too shallow (34 to 71% of their depth). HSE06's gaps of GaN and AlN are 8% too narrow, and the other hybrids' 5 to 16% too wide. Oxides' gaps may be further off.", "relaxation_energies": "Missed. 20 were too large by 0.17 eV on average (53% of the measured mean), as an offset and not a factor, and the other hybrids' were larger still. In GaN about 0.07 eV of that comes from how the measured ones are defined. Changes within a host were good to 28%, and those over 0.1 eV had the right sign in 96% of pairs. Ten phonon energies were 37% too low, largely as they leave out the ions beyond the cell.", "light": "Missed. All 16 energies were too low, by 0.45 eV on average (17%; DD-r²SCAN's missed by 12% and HISS's by 11%) and by up to 1.3 in ZnO, though changes over 0.2 eV within a host all had the right sign. Ten widths in GaN were within 11% on average, but their order was unreliable.", "cross_sections": "Missed badly. 30 of 44 got a value. The 16 that release under three times their relaxation energy were off by a median factor of 10, and by up to 10⁵. The other 14 were off by a median factor of about 6,000, and by up to 10¹⁰ or more, nearly all too low, as were all 7 at attractive centres.", "barriers": "Missed. The cross-sections' own had a value for only 11, which missed by 0.02 eV on average, or as much as their size. Of the 16 classical barriers on the curves, 8 were under 0.1 eV, and the rest were 0.12 to 2.3 eV. So a high barrier or a small cross-section here doesn't show that the real capture is slow."}, "known_error": "A random sample, of 69 levels of 25 defects, was repeated in HSE06 in a cell about twice as large, at one k-point. In gaps over 2 eV the levels moved by 0.3% of the gap on average, the relaxation energies by 1.5% of their mean and the barriers by 5% of theirs. In narrower gaps those were 1.3%, 7% and 27%, the last mostly in a few cases. Cross-sections typically moved under twofold, but at worst by over 10⁵ (in Ge). By the later, fuller set of those repeats, about one in nine distances between the minima, and one in seven Huang–Rhys factors, moved by 10% or more. Searching 26 crossings in all coordinates changed their barriers by about 20% of their mean, and lowered 5 by over 0.1 eV. In a small cell, VASP's HSE06 repeated 172 sums of the two relaxation energies to 0.3% of their mean in the wider gaps, and to 0.5% in the narrower. In one more it ended in another electronic state, and was 55% higher. A barrier that rests on an extended curve is rough. Searching 61 defects again, with three times the random moves, found a lower state at 7 of their 183 stable charges (4%).", "definitions": "Q is the mass-weighted distance along the straight line from the higher charge's minimum (x = 0) to the lower's (x = 1). A charge's relaxation energy is its energy at the other's structure above its own minimum. Its phonon energy is from the cell's curvature along Q about that minimum, and its Huang–Rhys factor counts the phonons in its relaxation. A barrier on the curves is the least classical energy at which the two states meet, with the carrier at its band's edge. Tunnelling or a crossing off the line can make a real activation energy far lower, and a repulsive centre's field adds to it. Marcus's is (released − λ)²/4λ, for the mean relaxation energy λ, where the two are within twofold. A capture is inverted if it releases more than the final charge's relaxation energy. Light's energies are vertical ones, between the level and that band's edge. They're given where they lie in the gap and both charges keep the carrier on the defect, and don't show that it glows. A width is at half height, for a Gaussian. It takes one vibration along the line for all those in the cell, and so is narrower than they would give wherever soft and stiff ones both take part. A cross-section is for direct capture by many phonons alone, into one final structure, and is the coefficient over √(3kT/m), with the density-of-states mass. It leaves out capture through excited or hydrogen-like states, other vibrations, Auger capture and light, so a real one can be far larger. The carrier is taken to be in its band, though many oxides trap holes by themselves. A host's atom between the sites, with an empty site beside it, has sometimes just swung aside by about 1 Å, with its bonds whole. A small v is a vacancy.", "notes_with_values_in_HSE06_unless_they_name_another_method": ["In this host HSE06 traps a hole with no defect, about 0.35 eV from its band's edge. So a defect binds one only by as much as its level is deeper than that.", "Some of these results are doubtful; see the notes after them."], "band_gap_eV": {"HSE06": 5.62, "DD-r²SCAN": 6.33, "HISS": 6.49, "r²SCAN": 4.47}, "level_above_valence_band_eV": {"HSE06": 2.57, "DD-r²SCAN": 2.83, "HISS": 3.09, "r²SCAN": 1.72}, "distance_between_the_minima_u½Å": {"HSE06": 3.1, "DD-r²SCAN": 3.06, "HISS": 3.14, "r²SCAN": 2.94}, "longest_move_of_an_atom_Å": {"HSE06": 0.2, "DD-r²SCAN": 0.19, "HISS": 0.21, "r²SCAN": 0.18}, "part_of_each_relaxation_energy_from_ions_beyond_the_cell_eV": 0.29, "states": [{"charge": 3, "net_spin_μB": 0, "structure_in_HSE06": "One C lies between the sites, with 2 O at 1.29 to 1.30 Å, 1 Hf at 2.26 Å and 2 Zr at 2.64 to 2.72 Å. One Y lies on a 7-fold site of Zr, with 7 O at 2.10 to 2.75 Å. A 4-fold site of O is empty, 1.71 Å from the C and 2.43 Å from the Y. Those two atoms are 3.46 Å apart.", "relaxation_energy_eV": {"HSE06": 1.44, "DD-r²SCAN": 1.49, "HISS": 1.59, "r²SCAN": 1.3}, "phonon_energy_meV": {"HSE06": 31, "DD-r²SCAN": 32, "HISS": 32, "r²SCAN": 31}, "Huang_Rhys_factor": {"HSE06": 41.0, "DD-r²SCAN": 41.0, "HISS": 44.0, "r²SCAN": 36.0}}, {"charge": 2, "net_spin_μB": 1, "structure_in_HSE06": "One C lies between the sites, with 2 O at 1.38 Å, 1 Hf at 2.26 Å and 2 Zr at 2.34 to 2.75 Å. One Y lies on a 7-fold site of Zr, with 7 O at 2.11 to 2.82 Å. A 4-fold site of O is empty, 1.56 Å from the C and 2.39 Å from the Y. Those two atoms are 3.31 Å apart.", "relaxation_energy_eV": {"HSE06": 1.47, "DD-r²SCAN": 1.52, "HISS": 1.63, "r²SCAN": 1.35}, "phonon_energy_meV": {"HSE06": 35, "DD-r²SCAN": 36, "HISS": 37, "r²SCAN": 34}, "Huang_Rhys_factor": {"HSE06": 37.0, "DD-r²SCAN": 38.0, "HISS": 40.0, "r²SCAN": 34.0}}], "electron_capture": {"reaction": "C_O–Y_Zr(+3) + e⁻ → C_O–Y_Zr(+2)", "centre": "attractive", "energy_released_eV": {"HSE06": 3.05, "DD-r²SCAN": 3.5, "HISS": 3.4, "r²SCAN": 2.75}, "barrier_rests_on_an_extended_curve_in": "HSE06, DD-r²SCAN, HISS and r²SCAN", "Marcus's_barrier_eV": {"HSE06": 0.43, "DD-r²SCAN": 0.66, "HISS": 0.5, "r²SCAN": 0.39}, "emitted_light_eV": {"HSE06": 1.58, "DD-r²SCAN": 1.98, "HISS": 1.77, "r²SCAN": 1.4}, "its_width_at_0_K_eV": {"HSE06": 0.55, "DD-r²SCAN": 0.57, "HISS": 0.58, "r²SCAN": 0.54}, "absorbed_light_that_frees_the_carrier_eV": {"HSE06": 4.49, "DD-r²SCAN": 5.0, "HISS": 4.99, "r²SCAN": 4.05}, "doubts_on_the_cross_section": "An attractive centre often captures much faster through its hydrogen-like states.", "direct_multiphonon_cross_section_at_300_K_cm²": {"HSE06": 1.3e-18, "DD-r²SCAN": 4e-21, "HISS": 2.2e-19, "r²SCAN": 1.2e-17}, "its_range_among_the_hybrids_in_decades": 2.5, "in_HSE06": {"coupling_eV_per_u½Å": 0.033, "coupling_taken_at": "C_O–Y_Zr(+2)", "Sommerfeld_factor_at_300_K": 28.0, "coefficient_at_300_K_cm³_per_s": 1.1e-11, "cross_section_cm²": {"150 K": 2.5e-19, "450 K": 8.5e-18}, "its_activation_energy_near_300_K_eV": 0.1}}, "hole_capture": {"reaction": "C_O–Y_Zr(+2) + h⁺ → C_O–Y_Zr(+3)", "centre": "repulsive", "energy_released_eV": {"HSE06": 2.57, "DD-r²SCAN": 2.83, "HISS": 3.09, "r²SCAN": 1.72}, "barrier_on_the_curves_eV": {"r²SCAN": 0.04}, "Marcus's_barrier_eV": {"HSE06": 0.21, "DD-r²SCAN": 0.29, "HISS": 0.34, "r²SCAN": 0.03}, "emitted_light_eV": {"HSE06": 1.13, "DD-r²SCAN": 1.34, "HISS": 1.5, "r²SCAN": 0.42}, "its_width_at_0_K_eV": {"HSE06": 0.57, "DD-r²SCAN": 0.58, "HISS": 0.6}, "absorbed_light_that_frees_the_carrier_eV": {"HSE06": 4.04, "DD-r²SCAN": 4.35, "HISS": 4.72, "r²SCAN": 3.06}, "doubts_on_the_cross_section": "With the coupling at C_O–Y_Zr(+2) instead, HSE06 gives 1.6e-21 cm².", "direct_multiphonon_cross_section_at_300_K_cm²": {"HSE06": 6.3e-20, "DD-r²SCAN": 7.7e-21, "HISS": 1.8e-21, "r²SCAN": 1.4e-17}, "its_range_among_the_hybrids_in_decades": 1.5, "in_HSE06": {"coupling_eV_per_u½Å": 0.055, "coupling_taken_at": "C_O–Y_Zr(+3)", "Sommerfeld_factor_at_300_K": 0.00048, "coefficient_at_300_K_cm³_per_s": 4.7e-13, "cross_section_cm²": {"150 K": 1.6e-21, "450 K": 6.2e-19}, "its_activation_energy_near_300_K_eV": 0.15}}, "agreement_between_methods": {"the_level_lies": {"in the gap's lower half": "HSE06, DD-r²SCAN, HISS and r²SCAN"}, "the_lower_barrier_on_the_curves_is": {"the hole's": "HSE06, DD-r²SCAN, HISS and r²SCAN"}, "the_electron's_capture_is": {"inverted": "HSE06, DD-r²SCAN, HISS and r²SCAN"}, "the_hole's_capture_is": {"inverted": "HSE06, DD-r²SCAN, HISS and r²SCAN"}, "range_of_λ_among_the_hybrids_as_percent_of_its_mean": 10}, "atoms_in_HSE06": {"orbital_that_takes_the_carrier": "By Löwdin's projections at x = 0.5 and one k-point, which can make like atoms differ, it has 44% on C1 (mostly p), 10% on O1 (mostly p), 10% on Zr1 (mostly d), 8% on O2 (mostly p) and 8% on Hf1 (mostly d), and 2% on the half of the atoms that is furthest from the defect.", "bonds_and_near_distances_that_change_most_Å_from_+3_to_+2": ["Zr1–C1 2.637 → 2.343", "Hf3–O2 2.460 → 2.270", "Hf1–O1 2.437 → 2.299", "Hf4–O7 2.224 → 2.110", "O1–C1 1.286 → 1.378", "O2–C1 1.297 → 1.379"], "columns": "atom | place at x = 0, in Å from the defect's middle | move to x = 1, in Å | moments at x = 0 and 1, in μB | Bader charges likewise", "nearest_atoms": ["C1 | -0.13 1.60 -0.28 | -0.12 -0.15 0.06 | 0.00 0.44 | 1.14 0.53", "Y1 | 0.67 -1.56 0.86 | -0.04 0.02 -0.01 | 0.00 0.00 | 2.28 2.28", "O1 | 1.05 2.02 0.03 | -0.03 -0.08 -0.03 | 0.00 0.11 | -1.31 -1.29", "O2 | -1.07 2.44 0.02 | -0.06 0.07 -0.14 | 0.00 0.10 | -1.35 -1.31", "O3 | 1.44 -3.24 -0.15 | -0.01 0.00 0.02 | 0.00 0.00 | -1.37 -1.37", "O4 | 1.98 -0.27 2.02 | -0.02 -0.02 0.01 | 0.00 0.00 | -1.39 -1.39", "O5 | -0.12 -2.44 2.72 | -0.01 -0.04 -0.01 | 0.00 0.00 | -1.38 -1.38", "Hf1 | 0.97 0.91 -2.14 | -0.03 0.06 0.06 | 0.00 0.11 | 2.68 2.67", "O6 | -1.26 -2.32 -0.09 | -0.01 -0.01 -0.01 | 0.00 0.00 | -1.39 -1.39", "O7 | -0.77 -0.01 1.87 | -0.02 -0.07 0.15 | 0.00 0.03 | -1.40 -1.40", "O8 | -0.72 -0.07 -2.96 | -0.01 0.01 0.00 | 0.00 0.01 | -1.41 -1.41", "Hf2 | -1.86 -1.55 -1.88 | 0.00 0.02 0.00 | 0.00 0.00 | 2.75 2.75", "O9 | 2.04 -0.23 -0.67 | 0.01 -0.04 0.01 | 0.00 0.00 | -1.41 -1.41", "O10 | -0.05 2.64 -2.57 | 0.00 0.02 -0.05 | 0.00 0.01 | -1.36 -1.36", "Zr1 | -2.38 0.89 0.90 | 0.13 0.03 -0.01 | 0.00 0.10 | 2.70 2.67", "Hf3 | -1.83 3.71 -1.95 | 0.02 -0.01 0.01 | 0.00 0.02 | 2.78 2.79", "Hf4 | -1.80 -1.40 3.26 | -0.01 -0.02 0.03 | 0.00 0.01 | 2.79 2.78"]}, "curves_in_HSE06": {"columns": "x | Q in u½Å | the cell's energy in eV above its own minimum, of C_O–Y_Zr(+3) | of C_O–Y_Zr(+2). Brackets mark a point that the curve leaves out, as one charge's electrons are changing their state there or before it, and a dash one that wasn't obtained.", "points": ["-1.55 | -4.80 | 2.610 | –", "-1.14 | -3.54 | 1.405 | (3.984)", "-0.75 | -2.31 | 0.599 | (2.938)", "-0.35 | -1.10 | 0.136 | 1.981", "0.00 | 0.00 | 0.000 | 1.183", "0.25 | 0.77 | 0.069 | 0.703", "0.50 | 1.55 | 0.280 | 0.329", "0.75 | 2.32 | 0.640 | 0.086", "1.00 | 3.10 | 1.156 | 0.000", "1.32 | 4.09 | 2.061 | 0.157", "1.62 | 5.03 | 3.153 | 0.617", "1.93 | 5.96 | 4.458 | 1.417", "2.23 | 6.90 | (5.965) | 2.619"]}, "host_crystal": {"primitive_cell_Å": ["0.0000 5.0511 0.0000", "-0.0077 0.0000 5.0781", "5.2654 0.0000 -0.0080"], "supercell_matrix": [[-2, 1, -1], [1, -2, -1], [-1, -2, 1]], "nearest_image_Å": 12.5, "means_over_directions_in_r²SCAN": {"optical_permittivity": 4.88, "static_permittivity": 23.6, "mean_longitudinal_optical_phonon_meV": 83}, "masses_of_one_band_and_valley_in_HSE06": {"electron": {"density_of_states": 1.8, "harmonic_mean": 1.8}, "hole": {"density_of_states": 2.5, "harmonic_mean": 1.7}}}, "notes_on_the_results": {"notes_with_values_in_HSE06_unless_they_name_another_method": ["This C_O–Y_Zr(+3) lies 0.24 eV above the lowest that was found at that charge, and so is metastable. The level between the two charges' lowest states is at 2.81 eV from the valence band's edge.", "In C_O–Y_Zr(+3), C has left its site.", "In C_O–Y_Zr(+2), C has left its site."]}, "run_times": ["HSE06 relaxation and search for lower electronic states in our DFT code, 4 runs (144 atoms): 28 to 37 s each on one H100.", "HSE06 in our DFT code: both charges' relaxations, the points of both curves, and the searches for lower electronic states (144 atoms): 212 s on one H100.", "HSE06 relaxation of the perfect supercell, and band edges in the primitive cell, in our DFT code (144 atoms): 24 s on one H200.", "HSE06 electron–phonon couplings with the band edges in our DFT code (144 atoms): 146 s on one H100.", "DD-r²SCAN in our DFT code: both charges' relaxations, the points of both curves, and the searches for lower electronic states (144 atoms): 254 s on one H100.", "DD-r²SCAN relaxation of the perfect supercell, and band edges in the primitive cell, in our DFT code (144 atoms): 24 s on one H200.", "HISS in our DFT code: both charges' relaxations, the points of both curves, and the searches for lower electronic states (144 atoms): 391 s on one H100.", "HISS relaxation of the perfect supercell, and band edges in the primitive cell, in our DFT code (144 atoms): 34 s on one H200.", "r²SCAN in our DFT code: both charges' relaxations, the points of both curves, and the searches for lower electronic states (144 atoms): 1,595 s on 32 vCPUs (AMD EPYC 9755).", "r²SCAN relaxation of the perfect supercell, and band edges in the primitive cell, in our DFT code (144 atoms): 17 s on 32 vCPUs (AMD EPYC)."]}